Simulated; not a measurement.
{"material": "P4/mmm CoPt(101) on P-3m1 Ni₂In₃(10-10)", "family": "joints between two conductors", "design": {"substrate": "Ni2In3", "film": "CoPt", "fit": 1}, "method": "One abrupt interface between two stoichiometric slabs in vacuum, at 0 K, with the film strained to the substrate. Indices are on the axes of each space group's standard setting. Each crystal was relaxed beforehand in r²SCAN+rVV10 in VASP. The learned potential PET-MAD ranked its faces and endings, and with D3 chose the arrangement, and but for magnetic metals and some other magnets set the film's thinning and inner displacements and each slab's far face, which DFT holds as they are. r²SCAN+rVV10 in our DFT code (PAW, 480 eV, dipole correction) relaxed up to 6 Å on each side of the interface, and the same atoms of each slab alone, for up to three pairs of endings. The values are those of the pair with the highest work of separation less the cost of its two cuts, which is the potential's less what the bare slabs gain in DFT.", "check_against_measurements": {"summary": "The works were compared with published values for 30 pairs. The 6 pairs of solid elements, whose values rest on estimated surface energies, were 0.27 J/m² off (root mean square), but the 24 of a metal on a carbide, nitride or boride, mostly measured as liquid drops and then raised by 28% (the median by which the solid metals' calculated surface energies exceed their liquids' measured surface tensions), were 1.3 J/m² too high on average, and their differences hardly beat predicting none (1.15 against 1.26 J/m²). The work functions of 41 faces, nearly all of elements, were 0.31 eV off, and 0.11 eV too low on average. Works between other compounds, and the distance, are unchecked. About a fifth of the library was added after this comparison: most of its magnets, ordered alloys and semimetals, every crystal of over 24 atoms, and those with Pr, Nd or a noble gas.", "properties": {"work of separation": {"bar": "missed, with an error in a change of 1.18 J/m², against a bar of 0.45 and 1.44 for predicting no change", "least_change_taken_as_resolved": "1.45 J/m²"}, "contact potential": {"bar": "missed, with an error in a change of 0.41 eV, against a bar of 0.30 and 0.82 for predicting no change", "least_change_taken_as_resolved": "0.45 eV"}}}, "warnings": ["Nothing tests how far the two crystals would react in time, or whether this interface could be grown. Other faces, endings or oxygen contents can give very different values."], "substrate": {"formula": "Ni2In3", "space_group": "P-3m1", "lattice_lengths_A": [4.377, 4.377, 5.264], "face": "(10-10)", "cells_in_the_ending": 1, "outer_planes_before_relaxing": "NiIn, NiIn at 1.3 Å, In at 2.5 Å", "on_the_relaxed_bare_face": "each element's outermost atom lies at a depth of 0.0 Å for In and 0.2 Å for Ni", "bare_work_function_eV": 4.3}, "film": {"formula": "CoPt", "space_group": "P4/mmm", "lattice_lengths_A": [2.672, 2.672, 3.711], "face": "(101)", "cells_in_the_ending": 1, "outer_planes_before_relaxing": "CoPt, CoPt at 2.2 Å", "on_the_relaxed_bare_face": "each element's outermost atom lies at a depth of 0.0 Å for Pt and 0.1 Å for Co", "note": "The lattice lengths are the unstrained crystal's, and the bare levels the strained film's.", "bare_work_function_eV": 5.25}, "fit": "2 cells of CoPt(101) on 1 of Ni₂In₃(10-10), with [10-1] along [1-210], in 23.0 Å² and 44 atoms; the film is strained by −1.5% and −4.3% in the plane and +3.2% along its normal", "values": {"work_of_separation_J_per_m2": 3.22, "shortest_distance_across_A": 2.46, "contact_potential_eV": 0.95}, "standard_errors": {}, "definitions": {"work_of_separation_J_per_m2": "The energy to part the interface into two relaxed slabs, with the film still strained.", "shortest_distance_across_A": "The shortest distance between an atom of the substrate and one of the film.", "contact_potential_eV": "The film's work function less the substrate's, on the bare faces that join."}, "search": ["the learned potential PET-MAD, with D3's dispersion, relaxed 32 placings of 2 pairs of endings, and has a work of separation of 3.43 J/m² for this one", "Ni₂In₃ ends, before relaxing and in one cell of its face, in NiIn, NiIn at 1.3 Å, In at 2.5 Å", "CoPt ends, before relaxing and in one cell of its face, in CoPt, CoPt at 2.2 Å", "CoPt's (101) is (111) on the fcc-like axes that are often used for it", "the potential has no spin, and was given Ni in place of Co", "in the search, ferromagnetic CoPt kept its bulk's structure throughout"], "other_endings": ["in the same DFT with Ni₂In₃ ending in In, NiIn at 1.3 Å, NiIn at 2.5 Å, which ranks 0.66 J/m² behind: contact potential +1.09 eV and work of separation 2.56 J/m², with a bare work function of 4.16 eV for Ni₂In₃ and Co–In nearest across (its joined cell's furthest atom, of In, moved 0.37 Å)"], "bonding": "shortest distance across 2.46 Å (Co–Ni, the film's atom first); contacts within 1.17 times their covalent radii and 0.7 Å of both atoms' shortest: Co–Ni 8.7 per nm² at 2.46 Å, Pt–Ni 17.4 per nm² at 2.64–3.02 Å, Co–In 8.7 per nm² at 2.64–2.65 Å, Pt–In 13.0 per nm² at 2.80–2.95 Å", "structure": {"cell_A": [[4.377, 0.0, 0.0], [0.0, 5.264, 0.0], [0.0, 0.0, 40.32]], "symbols": "In Ni In Ni In In Ni In Ni In In Ni In Ni In In Ni In Ni In Co Pt Co Pt Co Pt Co Pt Co Pt Co Pt Co Pt Co Pt Co Pt Co Pt Co Pt Co Pt", "substrate_atoms": 20, "positions_from_the_learned_potential_A": [[2.19, 4.99, 6.71], [0.0, 4.53, 7.98], [4.38, 1.89, 7.86], [2.19, 0.73, 9.25], [2.19, 3.37, 9.3], [0.0, 0.03, 10.5], [2.19, 4.5, 11.78], [2.19, 1.85, 11.79], [0.0, 0.74, 13.03], [0.0, 3.4, 13.03], [2.19, 0.0, 14.29], [4.38, 4.52, 15.55], [4.38, 1.86, 15.55], [2.19, 0.74, 16.79], [2.19, 3.38, 16.87], [4.37, 0.08, 18.02], [2.18, 4.48, 19.35], [2.17, 1.76, 19.53], [4.36, 0.75, 20.48], [4.37, 3.43, 20.29], [1.68, 4.73, 33.61], [3.87, 0.78, 33.61], [3.17, 4.73, 31.38], [0.98, 0.78, 31.38], [0.29, 4.73, 29.14], [2.48, 0.78, 29.14], [1.78, 4.73, 26.9], [3.97, 0.78, 26.9], [3.28, 4.73, 24.66], [1.09, 0.78, 24.66], [0.4, 4.73, 22.43], [2.58, 0.78, 22.43], [1.68, 2.1, 33.61], [3.87, 3.41, 33.61], [3.17, 2.1, 31.38], [0.98, 3.41, 31.38], [0.29, 2.1, 29.14], [2.48, 3.41, 29.14], [1.78, 2.1, 26.9], [3.97, 3.41, 26.9], [3.28, 2.1, 24.66], [1.09, 3.41, 24.66], [0.4, 2.1, 22.43], [2.58, 3.41, 22.43]], "relaxed_positions_A": [[2.19, 4.99, 6.71], [0.0, 4.53, 7.98], [4.38, 1.89, 7.86], [2.19, 0.73, 9.25], [2.19, 3.37, 9.3], [0.0, 0.03, 10.5], [2.19, 4.5, 11.78], [2.19, 1.85, 11.79], [0.0, 0.74, 13.03], [0.0, 3.4, 13.03], [2.19, 0.0, 14.29], [4.38, 4.52, 15.55], [4.38, 1.86, 15.55], [2.24, 0.75, 16.8], [2.21, 3.41, 16.84], [4.45, 0.01, 18.04], [2.31, 4.51, 19.46], [2.33, 1.81, 19.37], [4.55, 0.76, 20.51], [4.52, 3.42, 20.41], [1.64, 4.73, 33.54], [3.83, 0.78, 33.54], [3.13, 4.73, 31.3], [0.94, 0.78, 31.3], [0.25, 4.73, 29.06], [2.44, 0.78, 29.06], [1.66, 4.73, 26.92], [3.85, 0.78, 26.81], [3.2, 4.73, 24.54], [1.07, 0.78, 24.72], [0.24, 4.82, 22.65], [2.42, 0.77, 22.07], [1.64, 2.1, 33.54], [3.83, 3.42, 33.54], [3.13, 2.1, 31.3], [0.94, 3.42, 31.3], [0.25, 2.1, 29.06], [2.44, 3.42, 29.06], [1.66, 2.1, 26.93], [3.86, 3.41, 26.8], [3.2, 2.08, 24.52], [1.05, 3.41, 24.66], [0.24, 2.0, 22.64], [2.43, 3.41, 22.28]], "largest_force_eV_per_A": 0.064}, "run_times": ["structure search with the learned potential PET-MAD and D3 (44 atoms): 86 s on 16 vCPUs (AMD EPYC).", "r²SCAN+rVV10 relaxation of a slab in our DFT code, 4 runs (20 to 44 atoms): 35 to 1,627 s each on 16 vCPUs (AMD EPYC, Intel Xeon).", "r²SCAN+rVV10 single point of a slab in our DFT code, 5 runs (20 to 44 atoms): 17 to 683 s each on 16 vCPUs (AMD EPYC).", "r²SCAN+rVV10 relaxation of a slab in our DFT code (24 atoms): 77 s on 16 vCPUs (AMD EPYC)."]}